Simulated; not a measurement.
{"formula": "ZrTi2Ru", "space_group": "Immm", "property": "orbital make-up of the electronic states", "method": {"name": "r²SCAN, with Löwdin's projections of the states", "program": "our DFT code", "known_error": "In our tests on 61 crystals, our DFT code and VASP agreed within 0.05 eV on a centre and 1 point on a share nine times in ten, but another choice of orbitals often changes a share by 10 to 60% of itself, and typically moves a centre by 0.1 eV, or by 0.3 for an early metal's d and 0.7 for a metal's p."}, "notes": ["Our DFT code projects the states on free atoms' orbitals, made orthogonal by Löwdin's method, and our own script averages over energy, so counts and shares are approximate.", "A shell's centre is the mean energy of the middle 80% of its filled states, over all its element's atoms, and its marks are the means around their 10% and 90% points. Its count includes its share of the bonds, so a formally empty shell has one too.", "Energies are from the Fermi level, and states are counted down to −12 eV, or −17 for Zr 4d and Ti 3d. A shell may have gaps between its marks, so its centre is a mean and needn't be a level. Weight in a distant band can pull a mark far out, and the centre too.", "Densities of states are of both spins, and are converged to about 5%, except beside narrow peaks and in dips. Those at the Fermi level are averaged over about 0.1 eV, so beside a steep edge they take in its tail.", "The rest of the states lies in shells that aren't named, such as most elements' outer s, or in no orbital, as between the atoms. Most metals' empty p shells aren't projected on, so their neighbours' counts and shares take in part of that weight."], "values": {"filled_shells": {"Zr 4d": {"electrons_per_atom": 3.1, "centre_eV": -2.11, "lower_mark_eV": -3.8, "upper_mark_eV": -0.5}, "Ti 3d": {"electrons_per_atom": 2.9, "centre_eV": -1.49, "lower_mark_eV": -3.4, "upper_mark_eV": -0.2}, "Ru 4d": {"electrons_per_atom": 7.4, "centre_eV": -2.82, "lower_mark_eV": -3.9, "upper_mark_eV": -1.6}}, "states_at_the_fermi_level_per_eV_per_atom": 1.0, "mean_states_per_eV_per_atom_in_ranges_from_the_fermi_level": {"−1.5 to 0 eV": 0.94, "−0.3 to 0 eV": 0.99, "0 to 0.3 eV": 0.91, "0 to 1.5 eV": 1.13}, "shares_at_the_fermi_level_percent": {"Ti 3d": 64, "Zr 4d": 18, "Ru 4d": 5, "the rest": 14}, "states_at_the_fermi_level_per_eV_per_atom_of_its_element": {"Zr 4d": 0.7, "Ti 3d": 1.27, "Ru 4d": 0.2}}, "structure": {"cell": {"a": 3.163, "b": 4.644, "c": 9.387}, "sites": [["Zr", "2a", 0, 0, 0], ["Ti", "4j", 0.5, 0, 0.2758], ["Ru", "2c", 0.5, 0.5, 0]], "relaxed_in": "r²SCAN", "starting_structure": "a calculated one from the Alexandria database"}, "ground_state": {"method": "r²SCAN", "program": "our DFT code", "energy_above_hull_meV_per_atom": 49, "magnetic_order": "none"}, "notes_on_the_results": {"notes": ["Within 1.5 eV of the Fermi level the density of states, per eV and atom and averaged over about 0.1 eV, is highest (1.76) at +1.30 eV. Within 1.5 eV of the Fermi level it is lowest (0.72) at −0.40 eV."]}, "run_times": {"this_property": ["Our DFT code, r²SCAN single point with density of states (4 atoms, 12×12×12 k-mesh, 22×22×22 k-mesh for the density of states): 23 s on 16 vCPUs (AMD EPYC)."]}}